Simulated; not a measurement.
{"formula": "MnNi2Au", "space_group": "P4/mmm", "property": "relaxed structure and formation energy", "method": {"name": "r²SCAN", "program": "our DFT code", "known_error": "On magnetic metals in our tests, it missed measured formation enthalpies by 0.08 eV per atom and volumes by 2% on average. Its competing phases and elements may have used any of our builds. Put on one zero, their energies agreed within 0.13 meV per atom in nine of ten, but about one magnetic run in fifty ended in another state."}, "notes": ["A learned potential took the relaxation's first steps, and DFT finished it. No distortion of lower symmetry was looked for, except any that an order of spins or orbitals brings, so the crystal may be unstable against one.", "The values with spin–orbit coupling rest on a further run, with no atom moved and the spins started along c. All the others leave it out. In our tests on six compounds, our DFT code and VASP differed by 0.01 eV per atom on average in the coupling's effect on the formation energy.", "The hull is built from a list of measured and predicted phases of these elements, in the same method. Most of those were relaxed by a learned potential and then loosely by DFT, which in a few left the potential's cell as it was.", "In our tests the cohesive energies of 22 transition metals missed by 0.4 eV per atom on average, and a compound carries its elements' errors in proportion.", "The states at the Fermi level are averaged over about 0.1 eV.", "The formation energy is relative to antiferromagnetic δ-Mn (lower in r²SCAN than its usual form), ferromagnetic fcc Ni and fcc Au.", "r²SCAN can give a metal moments that are too large, or that the real one lacks, and can choose the wrong order."], "values": {"formation_energy_eV_per_atom": -0.171, "energy_above_hull_meV_per_atom": 43, "cohesive_energy_eV_per_atom": 4.16, "band_gap_eV": 0.0, "states_at_fermi_level_per_eV_per_atom": 0.71, "unenhanced_sommerfeld_coefficient_mJ_per_K2_per_mol_of_atoms": 1.66, "density_g_per_cm3": 11.75, "volume_Å3_per_atom": 13.04, "magnetic_order": "ferromagnetic", "kind_of_order_is_decided_in_this_method": true, "net_moment_μB_per_formula_unit": 5.29, "formation_energy_with_spin_orbit_eV_per_atom": -0.192, "band_gap_with_spin_orbit_eV": 0.0, "states_at_fermi_level_with_spin_orbit_per_eV_per_atom": 0.67, "dimensions_of_bonding": 3, "is_polar": false, "nearest_neighbours_Å": {"Mn–Ni": 2.63, "Ni–Au": 2.63}, "neighbours": {"Mn": "8 Ni at 2.63 Å and 4 Au at 2.68 Å [cuboctahedron]", "Ni": "4 Mn at 2.63 Å, 4 Au at 2.63 Å and 4 Ni at 2.68 Å [cuboctahedron]", "Au": "8 Ni at 2.63 Å and 4 Mn at 2.68 Å [cuboctahedron]"}, "shortest_distances_of_other_pairs_Å": {"Mn–Mn": 3.63, "Au–Au": 3.63}, "lowest_mixture_of_other_formulas": [{"formula": "MnNi3", "space_group": "Pm-3m", "share_of_atoms": 0.667, "formation_energy_eV_per_atom": -0.203, "structure_is_from": "the Materials Project"}, {"formula": "MnAu4", "space_group": "I4/m", "share_of_atoms": 0.208, "formation_energy_eV_per_atom": -0.199, "structure_is_from": "the Materials Project"}, {"formula": "MnAu2", "space_group": "I4/mmm", "share_of_atoms": 0.125, "formation_energy_eV_per_atom": -0.299, "structure_is_from": "the Materials Project"}], "energy_above_that_mixture_meV_per_atom": 43}, "structure": {"cell": {"a": 3.79, "c": 3.633}, "sites": [["Mn", "1a", 0, 0, 0], ["Ni", "2e", 0, 0.5, 0.5], ["Au", "1c", 0.5, 0.5, 0]], "relaxed_in": "r²SCAN", "before_relaxation": {"source": "a calculated one from the Alexandria database", "space_group": "P4/mmm", "cell": {"a": 3.818, "c": 3.662}, "sites": [["Mn", "1a", 0, 0, 0], ["Ni", "2e", 0, 0.5, 0.5], ["Au", "1c", 0.5, 0.5, 0]]}}, "notes_on_the_results": {"notes": ["Another structure of this formula, one built by analogy with a form of MnPd₂Au, in space group Fm-3m, lies 94 meV per atom above the crystal."]}, "run_times": {"relaxation_and_ground_state": ["The learned potential PET-OMat, first guess at the structure, which DFT may not use (4 atoms): 9 s on 4 vCPUs (AMD EPYC).", "Our DFT code, r²SCAN single point, 11 runs (spin-polarised): from 8 s (4 atoms, 180 k-points) to 25 s (8 atoms, 384 k-points, light settings) on 4 vCPUs (AMD EPYC), summing to 2.4 min.", "Our DFT code, r²SCAN single point, 2 runs (spin-polarised): 16 s (8 atoms, 880 k-points) and 18 s (16 atoms, 160 k-points, light settings) on 16 vCPUs (AMD EPYC).", "Our DFT code, r²SCAN relaxation (4 atoms, 686 k-points, spin-polarised, 5 steps): 13 s on 4 vCPUs (AMD EPYC).", "Our DFT code, r²SCAN relaxation, 3 runs (spin-polarised): from 10 s (8 atoms, 392 k-points, 5 steps) to 26 s (8 atoms, 880 k-points, 4 steps) on 16 vCPUs (AMD EPYC), summing to 53 s.", "Our DFT code, r²SCAN single point with band energies (4 atoms, 3,888 k-points, bands at 356 k-points, spin-polarised): 13 s on 16 vCPUs (AMD EPYC).", "Our DFT code, r²SCAN single point with density of states (4 atoms, 2,662 k-points, spin-polarised): 28 s on 4 vCPUs (AMD EPYC).", "Our DFT code, r²SCAN+SOC single point with density of states (4 atoms, 2,662 k-points): 25 s on 16 vCPUs (AMD EPYC).", "Together these used 46 vCPU-minutes."]}}